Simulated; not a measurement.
{"formula": "KHo(CO3)2", "space_group": "C2/c", "property": "dielectric response", "method": {"name": "r²SCAN perturbation theory, at 0 K", "program": "our DFT code", "known_error": "In our tests against measurements, in r²SCAN, electronic permittivities of main-group and closed-shell compounds were typically 4% too high (65 crystals), and static ones under 20 were 4% off (85, mostly measured at room temperature); in oxides with 4f in the core, three electronic ones were within 7% and four static ones under 30 were 1 to 22% off."}, "notes": ["The indices and the reflectance, at normal incidence, hold well below the gap and above the vibrations, and the polarisability is by Clausius and Mossotti's relation. A single permittivity is a mean over directions, and the single index and the reflectance follow from the mean electronic permittivity. The principal indices are listed lowest first, and the birefringence is their spread.", "Tensors have x along a and y in the plane of a and b, and a Born tensor is that of the atom at its site's listed position, with a row for each direction of the field. An element's sites are numbered in the structure's order.", "The listed frequencies are harmonic, at Γ and transverse, with each degenerate set given once. Stability away from Γ wasn't calculated.", "The remaining notes are on the crystal's structure and ground state.", "Ho is calculated as trivalent, with its 4f electrons held in the core, so their moment and levels are left out. Its PAW file is pslibrary's, regenerated with an added f projector that was set by agreement with VASP.", "The gap in r²SCAN is usually too narrow, but the 4f levels that are left out, above all Pr's and Tb's, can really lie inside a wide gap, and make the real one narrower still."], "values": {"static_permittivity": 7.55, "electronic_permittivity": 2.69, "ionic_permittivity": 4.86, "refractive_index": 1.64, "principal_refractive_indices": [1.56, 1.671, 1.684], "birefringence": 0.124, "reflectance_below_the_gap": 0.059, "electronic_polarisability_Å3_per_formula_unit": 11.0, "static_permittivity_tensor": [[7.4, 0, 0.01], [0, 7.87, 0], [0.01, 0, 7.37]], "electronic_permittivity_tensor": [[2.64, 0, 0.18], [0, 2.83, 0], [0.18, 0, 2.59]], "born_charges_e": [{"site": "K", "mean": 1.18, "tensor": [[1.21, 0, 0.03], [0, 1.16, 0], [0.08, 0, 1.18]]}, {"site": "Ho", "mean": 4.01, "tensor": [[3.99, 0, 0.13], [0, 4.29, 0], [-0.2, 0, 3.75]]}, {"site": "C", "mean": 2.32, "tensor": [[1.99, -1.32, 0.96], [-1.23, 2.87, 0.45], [1.19, 0.41, 2.11]]}, {"site": "O1", "mean": -1.7, "tensor": [[-1.54, 0.37, -0.7], [0.35, -1.26, 0.06], [-0.64, 0.03, -2.31]]}, {"site": "O2", "mean": -1.74, "tensor": [[-1.84, 1.39, -0.18], [1.31, -2.5, 0.04], [-0.28, 0.17, -0.87]]}, {"site": "O3", "mean": -1.48, "tensor": [[-1.21, 0.41, -0.16], [0.37, -1.84, -0.49], [-0.21, -0.52, -1.4]]}], "infrared_active_frequencies_cm-1": [82, 110, 120, 130, 132, 158, 169, 183, 190, 210, 231, 234, 267, 285, 350, 660, 666, 746, 765, 847, 849, 1105, 1106, 1357, 1416, 1536, 1537], "permittivity_that_each_adds": [0.41, 0.03, 0.27, 0.27, 0.12, 0.22, 0.41, 0.67, 0.42, 0.05, 0.43, 0.42, 0.28, 0.41, 0.0, 0.0, 0.0, 0.0, 0.0, 0.02, 0.01, 0.01, 0.0, 0.19, 0.01, 0.05, 0.15], "other_optical_frequencies_cm-1": [73, 73, 89, 112, 117, 127, 139, 142, 159, 163, 180, 197, 222, 226, 255, 259, 290, 353, 669, 675, 748, 756, 849, 852, 1107, 1116, 1404, 1417, 1525, 1535], "highest_polar_longitudinal_frequency_cm-1": 1660}, "structure": {"cell": {"a": 8.352, "b": 9.504, "c": 6.882, "beta": 110.04}, "sites": [["K", "4e", 0, 0.1221, 0.25], ["Ho", "4e", 0, 0.5928, 0.25], ["C", "8f", 0.2304, 0.3747, 0.2533], ["O", "8f", 0.0835, 0.3824, 0.1033], ["O", "8f", 0.1742, 0.2315, 0.7264], ["O", "8f", 0.2329, 0.0221, 0.6193]], "relaxed_in": "r²SCAN", "starting_structure": "a calculated one from the Materials Project"}, "ground_state": {"method": "r²SCAN", "program": "our DFT code", "energy_above_hull_meV_per_atom": 0, "magnetic_order_without_4f_moments": "none"}, "notes_on_the_results": {"notes": ["Of the 4.86 that the ions add to the mean permittivity, 0.67 comes from the vibration at 183 cm⁻¹ (kinetic energy 62% O and 23% K), 0.43 from that at 231 cm⁻¹ (83% O) and 0.42 from that at 190 cm⁻¹ (80% O and 12% Ho). The lowest vibration that adds 0.1 or more is at 82 cm⁻¹ (62% K and 32% O), and adds 0.41. The polar vibrations' mean frequency, weighted by what each adds and taken over inverse squares, is 162 cm⁻¹.", "The lowest optical vibration's kinetic energy is 52% Ho, 29% O and 14% K, and the highest one's 72% C and 28% O.", "The structure's symmetry forbids piezoelectricity."]}, "run_times": {"this_property": ["Our DFT code, r²SCAN DFPT Γ-point phonons, permittivity and Born charges with their ground state (20 atoms, 45 k-points): 5.9 min on 16 vCPUs (AMD EPYC)."]}}